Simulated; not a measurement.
{"formula": "ZnNbF6", "space_group": "C2/m", "property": "lattice thermal conductivity", "of": {"temperature_K": 300}, "method": {"name": "harmonic phonons by finite displacements in r²SCAN", "program": "Our DFT code for the forces and phonopy 4.13 for the interpolation, with our own scripts for the force constants and sums", "known_error": "In our tests of r²SCAN, 11 of 136 crystals with a measured structure had an imaginary mode, and in 7 crystals whose lowest mode was at 20i to 73i cm⁻¹, VASP's lay within 9 cm⁻¹ of it."}, "notes": ["Wavevectors q are in the reciprocal axes of the conventional cell.", "The remaining notes are on the crystal's structure and ground state.", "r²SCAN can choose the wrong magnetic order, or give one to a crystal that really has none."], "caution": "The crystal's structure or ground state is in some doubt; see the notes after the results.", "structure": {"cell": {"a": 9.069, "b": 5.757, "c": 5.302, "beta": 123.26}, "sites": [["Zn", "2a", 0, 0, 0], ["Nb", "2d", 0, 0.5, 0.5], ["F", "4i", 0.2528, 0, 0.1318], ["F", "8j", 0.0538, 0.2495, 0.3091]], "relaxed_in": "r²SCAN", "starting_structure": "a calculated one from the Open Quantum Materials Database"}, "values": {"conductivity_W_per_m_K": null}, "ground_state": {"method": "r²SCAN", "program": "our DFT code", "energy_above_hull_meV_per_atom": 24, "magnetic_order": "ferromagnetic", "kind_of_order_is_decided_in_this_method": false}, "notes_on_the_results": {"notes": ["No conductivity was calculated, since the Boltzmann equation needs every phonon to be real.", "There are imaginary modes at 2 of the 6 wavevectors that were calculated. The lowest calculated mode is 30i cm⁻¹ at the zone-boundary point q = (1, 0, 0). It has 100% of its kinetic energy on F. F moves furthest. So the crystal would distort at 0 K, unless zero-point motion prevents it. Heat can make such a structure stable, which harmonic phonons can't show.", "The remaining notes are on the crystal's structure and ground state.", "The crystal's relaxation began in space group Fm-3m with 8 atoms in the primitive cell, and didn't keep that symmetry.", "The magnetic order is undecided, since the lowest states are too close to rank with confidence.", "The gap depends on the order: in r²SCAN and on the same k-points, another state, with opposed spins and no net moment, has a gap that is 0.08 eV wider.", "Without a U, the gap in r²SCAN of a compound with moments on an open d shell can be several times too narrow."]}, "run_times": {"this_property": ["Our DFT code, r²SCAN single point, 69 runs (spin-polarised): from 11 s (8 atoms, 480 k-points) to 1.8 min (16 atoms, 240 k-points) on 16 vCPUs, summing to 47 min.", "Our DFT code, PBEsol+U single point, 3 runs (spin-polarised): from 13 s (8 atoms, 7×7×7 k-mesh) to 34 s (32 atoms, 24 k-points) on 4 vCPUs (AMD EPYC), summing to 67 s.", "Our DFT code, PBEsol+U single point (32 atoms, 96 k-points, spin-polarised): 29 s on 16 vCPUs (AMD EPYC).", "Our DFT code, PBEsol+U search for the lowest filling of the orbitals (32 atoms, 9 k-points, spin-polarised, light settings): 3.5 min on 4 vCPUs (AMD EPYC).", "Our DFT code, PBEsol+U relaxation (32 atoms, 24 k-points, spin-polarised, 8 steps): 32 s on 16 vCPUs (AMD EPYC).", "Our DFT code, PBEsol+U single point with band energies (8 atoms, 7×7×7 k-mesh, bands at 142 k-points, spin-polarised): 10 s on 16 vCPUs (AMD EPYC).", "Our DFT code, PBEsol+U single point with band energies (8 atoms, 7×7×7 k-mesh, bands at 30 k-points, spin-polarised): 16 s on 4 vCPUs (AMD EPYC).", "Our DFT code, PBEsol+U DFPT permittivity and Born charges with their ground state (8 atoms, 5×5×5 k-mesh, further k-points of its own for the field's response, spin-polarised): 24 s on 16 vCPUs (AMD EPYC).", "phonopy, phonon spectrum and thermal properties from given force constants (8 atoms): 3 s on 4 vCPUs (AMD EPYC).", "phonopy, phonon density of states from given force constants (8 atoms): 3 s on 4 vCPUs (AMD EPYC).", "Together these used 13 vCPU-hours."]}}